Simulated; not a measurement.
{"formula": "Ba5Te4Se", "space_group": "Immm", "property": "lattice thermal conductivity", "of": {"temperature_K": 300}, "method": {"name": "the phonons' Boltzmann equation with three-phonon, four-phonon and isotope scattering, and wave-like tunnelling between branches, on forces from r²SCAN+rVV10", "program": "The DFT code, phono3py 4.13 and FourPhonon 1.3, with our own scripts for the force constants", "known_error": "In our test of r²SCAN near 300 K on 44 crystals that are bonded in three dimensions, it lay typically 13% above single crystals' measured values and 50% above polycrystals', and one in ten was off by a factor of 2."}, "notes": ["Te and Se are ordered here on sites with like surroundings, over which a real sample may mix them at random. The conductivity is the ordered model's. Scattering by disorder is left out, so the disordered alloy's may be several times lower, above all where it mixes unlike masses.", "The conductivity is a mean over directions, for the perfect lattice as it is at 0 K, whether or not that survives to this temperature.", "The force constants were fitted to the forces in 128 randomly displaced supercells, with Born charges found by perturbation theory with r²SCAN.", "The strongest bonds set the cubic forces' share, which says little of a loosely held atom.", "The carriers' medians are weighted by the heat that each mode carries, and that of the free path needn't be the product of the other two. These medians follow whichever modes still carry the heat, so more scattering can raise them.", "Branches are counted from the lowest at each wavevector.", "The phonons' mesh has 990 wavevectors, and a listed mode's share of the heat is that of all its equivalent wavevectors together. The modes nearest Γ also stand for the longer waves that the mesh misses, so their shares, and those of the lowest frequencies, depend on the mesh. The four-phonon rates are sampled at random, so the lifetime and share of a mode that is scattered mostly that way can be far off.", "Tunnelling between branches is in the conductivity, and is left out of the shares of the heat and of the medians.", "An element's sites are numbered in the order in which the structure lists them.", "Wavevectors q are in the reciprocal axes of the conventional cell.", "The values leave out spin–orbit coupling.", "The remaining notes are on the crystal's structure and ground state.", "The gap in r²SCAN+rVV10 is typically 20 to 30% too narrow, by our tests.", "With spin–orbit coupling a gap in r²SCAN+rVV10 is usually too narrow, so it needn't be nearer the real one than the gap without."], "structure": {"cell": {"a": 4.894, "b": 6.948, "c": 24.544}, "sites": [["Ba", "2a", 0, 0, 0], ["Ba", "4i", 0, 0, 0.2014], ["Ba", "4i", 0, 0, 0.4066], ["Te", "4j", 0.5, 0, 0.0997], ["Te", "4j", 0.5, 0, 0.3032], ["Se", "2d", 0.5, 0, 0.5]], "relaxed_in": "r²SCAN+rVV10", "starting_structure": "a calculated one from the Alexandria database"}, "values": {"conductivity_W_per_m_K": 4.5, "conductivity_by_axis_W_per_m_K": {"a": 4.7, "b": 5.0, "c": 3.7}, "isotopically_pure_conductivity_W_per_m_K": 4.5, "conductivity_in_100_nm_grains_W_per_m_K": 3.2, "conductivity_by_axis_within_one_100_nm_grain_W_per_m_K": {"a": 3.3, "b": 3.6, "c": 2.6}, "frequency_below_which_heat_is_carried_in_100_nm_grains_cm-1": {"50%": 52, "90%": 88}, "percent_of_heat_by_the_lowest_three_branches_in_100_nm_grains": 36, "lattice_thermal_diffusivity_mm2_per_s": 4.6, "isochoric_heat_capacity_MJ_per_m3_K": 0.98, "heat_carriers": {"median_free_path_nm": 28, "median_speed_km_per_s": 1.5, "median_lifetime_ps": 15, "percent_of_heat_capacity_that_carries_half_the_heat": 5.3}, "frequency_below_which_heat_is_carried_cm-1": {"50%": 45, "90%": 82}, "percent_of_heat_by_frequency_cm-1": {"0 to 10": 9, "10 to 20": 10, "20 to 30": 11, "30 to 40": 13, "40 to 50": 15, "50 to 60": 13, "60 to 70": 10, "70 to 80": 7, "80 to 90": 5, "90 to 100": 3, "over 100": 3}, "percent_of_heat_by_branch": {"1": 25, "2": 14, "3": 10, "4": 8, "5": 5, "6": 5, "7 to 30": 32}, "modes_that_carry_the_most_heat": [{"branch": 1, "at": "q = (1/15, 1/11, 1/3)", "equivalent_wavevectors": 8, "frequency_cm-1": 12, "speed_km_per_s": 1.5, "lifetime_ps": 320, "percent_of_heat": 2.1}, {"branch": 1, "at": "q = (1/15, 0, 0)", "equivalent_wavevectors": 2, "frequency_cm-1": 7, "speed_km_per_s": 1.6, "lifetime_ps": 740, "percent_of_heat": 1.6}, {"branch": 1, "at": "q = (0, 1/11, 0)", "equivalent_wavevectors": 2, "frequency_cm-1": 7, "speed_km_per_s": 1.5, "lifetime_ps": 730, "percent_of_heat": 1.5}, {"branch": 2, "at": "q = (0, 1/11, 0)", "equivalent_wavevectors": 2, "frequency_cm-1": 7, "speed_km_per_s": 1.5, "lifetime_ps": 730, "percent_of_heat": 1.5}, {"branch": 1, "at": "q = (1/15, 0, 1/3)", "equivalent_wavevectors": 4, "frequency_cm-1": 10, "speed_km_per_s": 1.5, "lifetime_ps": 430, "percent_of_heat": 1.5}, {"branch": 1, "at": "q = (0, 0, 1/3)", "equivalent_wavevectors": 2, "frequency_cm-1": 7, "speed_km_per_s": 1.6, "lifetime_ps": 610, "percent_of_heat": 1.3}, {"branch": 2, "at": "q = (1/15, 0, 1/3)", "equivalent_wavevectors": 4, "frequency_cm-1": 10, "speed_km_per_s": 1.5, "lifetime_ps": 380, "percent_of_heat": 1.3}, {"branch": 1, "at": "q = (1/15, 2/11, 1/3)", "equivalent_wavevectors": 8, "frequency_cm-1": 17, "speed_km_per_s": 1.5, "lifetime_ps": 180, "percent_of_heat": 1.0}], "heat_capacity_weighted_anharmonic_linewidth_percent_of_frequency": 1.2, "cubic_forces_at_classical_thermal_displacements_percent_of_harmonic": 21, "four_phonon_percent_of_heat_carrying_phonons_scattering": 17, "tunnelling_percent_of_conductivity": 6}, "ground_state": {"method": "r²SCAN+rVV10", "program": "dft", "energy_above_hull_meV_per_atom": 12, "magnetic_order": "none"}, "notes_on_the_results": {"notes": ["The conductivity would be 30% higher without four-phonon scattering, and 2% lower in the relaxation-time approximation.", "Our own correction for the longest sound waves, which phono3py's mesh samples poorly, gives 6% of the conductivity.", "The grains' walls are taken to scatter every phonon. The conductivity in grains includes 0.25 W/(m K) of tunnelling, which was calculated again with the walls' scattering added to the modes' widths. The values by axis within one grain include tunnelling.", "Tunnelling isn't calculated again for the mean values without four-phonon scattering and with one isotope of each element, but is held at 0.25 W/(m K).", "By the fitted force constants, the lowest optical mode at Γ is 40 cm⁻¹, moving the atoms mostly along b, with 62% of its kinetic energy on Ba (29% on Ba2 and 24% on Ba1) and 32% on Te (25% on Te2); and the lowest mode of the waves that double the cell, at the zone-boundary point q = (0, 0, 1), is 21 cm⁻¹, moving the atoms mostly along b, with 51% of its kinetic energy on Ba (39% on Ba2 and 12% on Ba3) and 49% on Te (36% on Te2 and 13% on Te1). Under 40 cm⁻¹ the fit can be off by tens of cm⁻¹, and can hide a weak instability. A mode can be low because its atoms are heavy, so these shares needn't show which atom is held most loosely.", "A separate calculation of its harmonic spectrum, by frozen waves, found no imaginary mode at its own wavevectors."]}, "run_times": {"this_property": ["Drawing of randomly displaced supercells: 2 s on 4 vCPUs (AMD EPYC).", "r²SCAN+rVV10 single point, 132 runs: from 7 s (30 atoms, 2×2×2 k-mesh) to 27 s (50 atoms, 2×2×2 k-mesh) on 16 vCPUs, summing to 35 min.", "r²SCAN DFPT permittivity and Born charges with their ground state (10 atoms, 40 k-points, further k-points of its own for the field's response): 50 s on 16 vCPUs (AMD EPYC).", "phono3py and FourPhonon, phonon Boltzmann transport with three-phonon scattering and randomly sampled four-phonon processes, after a fit of force constants to given forces (10 atoms, 990 three-phonon q-points): 5.3 min on 16 vCPUs (AMD EPYC).", "Together these used 11 vCPU-hours."]}}